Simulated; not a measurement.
{"formula": "NbSe5", "space_group": "Cmcm", "property": "orbital make-up of the electronic states", "method": {"name": "r²SCAN+rVV10, with Löwdin's projections of the states", "program": "our DFT code", "known_error": "In our tests on 61 crystals, our DFT code and VASP agreed within 0.05 eV on a centre and 1 point on a share nine times in ten, but another choice of orbitals often changes a share by 10 to 60% of itself, and typically moves a centre by 0.1 eV, or by 0.3 for an early metal's d and 0.7 for a metal's p."}, "notes": ["Our DFT code projects the states on free atoms' orbitals, made orthogonal by Löwdin's method, and our own script averages over energy, so counts and shares are approximate.", "A shell's centre is the mean energy of the middle 80% of its filled states, over all its element's atoms, and its marks are the means around their 10% and 90% points. Its count includes its share of the bonds, so a formally empty shell has one too.", "Energies are from the Fermi level, and states are counted down to −17 eV. A shell may have gaps between its marks, so its centre is a mean and needn't be a level. Weight in a distant band can pull a mark far out, and the centre too.", "Densities of states are of both spins, and are converged to about 5%, except beside narrow peaks and in dips. Those at the Fermi level are averaged over about 0.1 eV, so beside a steep edge they take in its tail.", "The rest of the states lies in shells that aren't named, such as most elements' outer s, or in no orbital, as between the atoms. Most metals' empty p shells aren't projected on, so their neighbours' counts and shares take in part of that weight.", "These states are calculated without spin–orbit coupling, which would split Se 4p."], "structure": {"cell": {"a": 3.522, "b": 13.609, "c": 12.481}, "sites": [["Nb", "4c", 0, 0.1965, 0.25], ["Se", "4c", 0, 0.8393, 0.25], ["Se", "8f", 0, 0.2901, 0.063], ["Se", "8f", 0, 0.4255, 0.6572]], "relaxed_in": "r²SCAN+rVV10", "starting_structure": "a calculated one from the Alexandria database"}, "values": {"filled_shells": {"Nb 4d": {"electrons_per_atom": 4.1, "centre_eV": -3.79, "lower_mark_eV": null, "upper_mark_eV": -1.0}, "Se 4p": {"electrons_per_atom": 4.1, "centre_eV": -4.12, "lower_mark_eV": -7.0, "upper_mark_eV": -1.9}}, "states_at_the_fermi_level_per_eV_per_atom": 0.24, "mean_states_per_eV_per_atom_in_ranges_from_the_fermi_level": {"−1.5 to 0 eV": 0.19, "−0.3 to 0 eV": 0.35, "0 to 0.3 eV": 0.27, "0 to 1.5 eV": 0.62}, "shares_at_the_fermi_level_percent": {"Se 4p": 69, "Nb 4d": 25, "the rest": 6}, "states_at_the_fermi_level_per_eV_per_atom_of_its_element": {"Nb 4d": 0.36, "Se 4p": 0.2}}, "ground_state": {"method": "r²SCAN+rVV10", "program": "our DFT code", "energy_above_hull_meV_per_atom": 61, "magnetic_order": "none"}, "notes_on_the_results": {"notes": ["Part of Nb 4d lies far down, among the s bands, which pull its lower mark down to −9.9 eV, so that isn't given as a value.", "Within 1.5 eV of the Fermi level the density of states, per eV and atom and averaged over about 0.1 eV, is highest (1.03) at +1.05 eV. Within 1.5 eV of the Fermi level it is lowest (0.062) at −0.85 eV."]}, "run_times": {"this_property": ["Our DFT code, r²SCAN+rVV10 single point with density of states (12 atoms, 300 k-points, 2,166-point k-mesh for the density of states): 65 s on 16 vCPUs (AMD EPYC)."]}}